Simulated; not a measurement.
{"formula": "Li2O", "space_group": "Fm-3m", "property": "relaxed structure and formation energy", "method": {"name": "r²SCAN", "program": "dft", "known_error": "On oxides and halides in our tests, it missed measured formation enthalpies by 0.07 eV per atom and volumes by 1% on average. Its competing phases and elements may have used any of our builds. Put on one zero, their energies agreed within 0.13 meV per atom in nine of ten, but about one magnetic run in fifty ended in another state."}, "notes": ["DFT took every step of the relaxation. No distortion of lower symmetry was looked for, except any that an order of spins or orbitals brings, so the crystal may be unstable against one.", "The hull is built from a list of measured and predicted phases of these elements, in the same method. Most of those were relaxed by a learned potential and then loosely by DFT, which in a few left the potential's cell as it was.", "The formation energy is relative to bcc Li and O₂ molecules.", "The gap in r²SCAN is typically 20 to 30% too narrow, by our tests."], "caution": "Some of these results are doubtful; see the notes after them.", "structure": {"cell": {"a": 4.573}, "sites": [["Li", "8c", 0.25, 0.25, 0.25], ["O", "4a", 0, 0, 0]], "relaxed_in": "r²SCAN", "before_relaxation": {"source": "a calculated one from the Open Quantum Materials Database", "space_group": "Pnnm", "cell": {"a": 4.033, "b": 4.503, "c": 3.084}, "sites": [["Li", "4g", 0.3374, 0.2927, 0], ["O", "2a", 0, 0, 0]]}}, "values": {"formation_energy_eV_per_atom": -1.982, "energy_above_hull_meV_per_atom": 0, "cohesive_energy_eV_per_atom": 3.98, "band_gap_eV": 5.77, "gap_is_direct": false, "least_direct_gap_eV": 6.2, "density_g_per_cm3": 2.08, "volume_Å3_per_atom": 7.97, "magnetic_order": "none", "dimensions_of_bonding": 3, "is_polar": false, "nearest_neighbours_Å": {"Li–O": 1.98}, "neighbours": {"Li": "4 O at 1.98 Å [LiO₄ tetrahedron]", "O": "8 Li at 1.98 Å [OLi₈ cube]"}, "shortest_distances_of_other_pairs_Å": {"Li–Li": 2.29}, "lowest_mixture_of_other_formulas": [{"formula": "Li9O2", "space_group": "P2_1/m", "share_of_atoms": 0.524, "formation_energy_eV_per_atom": -0.995, "structure_is_by_analogy": true}, {"formula": "Li2O2", "space_group": "P6_3/mmc", "share_of_atoms": 0.476, "formation_energy_eV_per_atom": -1.528, "structure_is_from": "the Materials Project"}], "energy_above_that_mixture_meV_per_atom": -734}, "measured": ["Measured at an unlisted temperature: a = 4.614 Å (David et al., Journal of the American Chemical Society, 2007; COD 4121514). The relaxed volume is 2.6% smaller.", "The measured enthalpy of formation is −2.066 eV per atom, at room temperature, taken here to be of the form with space group Fm-3m (quoted by Friedrich et al., arXiv:1811.08952, 2018).", "The measured band gap is 8 eV, at an unstated temperature, taken here to be of the form with space group Fm-3m (quoted by Das et al., arXiv:1807.05623, 2018).", "The measured optical gap is about 6.6 eV, at an unstated temperature, by optical absorption, taken here to be of the form with space group Fm-3m (quoted by Syrotyuk and Shved, arXiv:1510.06546, 2015).", "The measured bulk modulus is 82 GPa, at 300 K, from the elastic constants (quoted by Gupta et al., arXiv:1112.6100, 2011).", "The measured melting point is 1705 K (quoted by Gupta et al., arXiv:1112.6100, 2011).", "The measured heat capacity is 18.03 J/(K·mol of atoms), at 298 K (quoted by the CRC Handbook of Chemistry and Physics, 2000).", "The measured standard entropy is 12.53 J/(K·mol of atoms), at 298 K (quoted by the CRC Handbook of Chemistry and Physics, 2000).", "The measured mean linear thermal expansion is 33.6 × 10⁻⁶/K, a mean coefficient, from 300 to 1,280 K (quoted by Kobayashi et al., arXiv:2412.11518, 2024).", "The measured highest Raman-active phonon that isn't an LO mode is about 520 cm⁻¹, by Raman spectroscopy (Raji-Adefila et al., arXiv:2306.08735, 2023).", "The measured static permittivity is 8.06, by infrared reflectivity, on a single crystal (quoted by Shannon et al., American Mineralogist, 1992).", "The measured electronic permittivity is 2.68, on a single crystal (quoted by Sony and Shukla, arXiv:0801.3308, 2008).", "The measured refractive index is 1.644, for light of 589 nm (quoted by Wikipedia).", "The measured elastic constants are C₁₁ = 202 GPa, C₁₂ = 21.5 GPa and C₄₄ = 59 GPa, at 300 K (quoted by Gupta et al., arXiv:1112.6100, 2011).", "A measured enthalpy of formation is usually for about 298 K, and from the elements in their standard states. It includes zero-point motion and the heat that the compound and its elements take up from 0 K, which a calculated formation energy leaves out.", "A measured gap includes the effects of vibrations and of spin–orbit coupling, which usually narrow it, and an optical one is lower again by the exciton's binding. Where the gap is indirect, a value that isn't said to be direct or indirect may be the lowest direct gap.", "Measured: band gap 8.0 eV.", "Measured: band gap 8.0 eV (single crystal).", "Measured: cohesive energy 275.99 kcal/mol, or 3.9894 eV per atom (single crystal, 0 K).", "Measured: cohesive energy 279 kcal/mol (298 K).", "Measured: cohesive energy 4.033 eV per atom.", "Measured: density 2.013 g/cm³ (given as specific gravity).", "Measured: density 2.013 g/cm³ (CaF2 type).", "Measured: formation enthalpy -143.1 kcal/mol, or -2.068 eV/atom (298.15 K).", "Measured: formation enthalpy -598.73 kJ/mol (antifluorite, 298 K).", "Measured: formation enthalpy -597.9 kJ/mol, or -2.066 eV/atom (cubic, 298.15 K).", "Measured: volume 8.19 Å³/atom (diffraction).", "Measured: volume 8.22 Å³/atom (diffraction).", "Measured: volume 8.23 Å³/atom (diffraction)."], "notes_on_the_results": {"notes": ["The crystal's relaxation began in space group Pnnm with 6 atoms in the primitive cell, and ended within 0.03 Å of the higher symmetry of space group Fm-3m.", "Through its 4 O, Li shares edges with 6 Li, and corners with 16 Li (Li–O–Li 109 to 180°).", "Started from a learned potential's guess instead, DFT relaxes the crystal into another form, which isn't clearly lower.", "Another structure of this formula, one from the Materials Project in space group Pnma, lies 89 meV per atom above the crystal.", "The relaxed crystal is itself among the listed phases, one from the Materials Project, and the Materials Project or the COD lists a sample in its space group.", "No moments survive from a start with parallel spins.", "The band gap is indirect, from Γ to X. The least direct gap lies at Γ."]}, "run_times": {"relaxation_and_ground_state": ["The learned potential PET-MAD, first guess at the structure, which DFT may not use (6 atoms): 12 s on 4 vCPUs (AMD EPYC).", "r²SCAN single point, 4 runs: from 3 s (3 atoms, 7×7×7 k-mesh, spin-polarised) to 6 s (6 atoms, 160 k-points, spin-polarised) on 4 vCPUs (AMD EPYC), summing to 18 s.", "r²SCAN relaxation, 7 runs: from 4 s (3 atoms, 7×7×7 k-mesh, 2 steps) to 7 s (6 atoms, 160 k-points, 11 steps) on 4 vCPUs (AMD EPYC), summing to 42 s.", "r²SCAN single point with band energies, 3 runs (3 atoms, 7×7×7 k-mesh): from 3 s (bands at 11 k-points) to 4 s (bands at 18 k-points) on 4 vCPUs (AMD EPYC), summing to 11 s.", "Together these used 5.5 vCPU-minutes."]}}